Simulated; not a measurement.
{"formula": "ScZr2Zn", "space_group": "P4mm", "property": "plasma frequency and Fermi velocity", "method": {"name": "r²SCAN", "program": "The DFT code and BoltzTraP2 26.3.1", "known_error": "In our tests on 28 metals, its plasma frequencies missed the measured ones by 13% in the median and were mostly too high, most of all in the magnets Fe and FeSn, at 1.7 and 2.6 times the measured."}, "notes": ["BoltzTraP2 interpolated the bands from 544 irreducible k-points. The sums over the Fermi surface are at 300 K, without spin–orbit coupling. The plasma frequency is Drude's, unscreened. All electrons are taken to have one mean free path λ, which isn't calculated. Correlations that make electrons heavier are left out.", "These are the figures of the magnetic order that is given, and can change much with that order."], "caution": "The crystal's structure or ground state is in some doubt; see the notes after the results.", "structure": {"cell": {"a": 3.247, "c": 8.047}, "sites": [["Sc", "1a", 0, 0, 0], ["Zr", "1a", 0, 0, 0.4399], ["Zr", "1b", 0.5, 0.5, 0.7112], ["Zn", "1b", 0.5, 0.5, 0.2151]], "relaxed_in": "r²SCAN", "starting_structure": "a calculated one from the Alexandria database"}, "values": {"plasma_frequency_eV": 3.02, "rms_fermi_velocity_1e5_m_per_s": 2.85, "resistivity_times_mean_free_path_1e-16_ohm_m2": 17.4, "lowest_plasma_frequency_eV": 1.85, "highest_plasma_frequency_eV": 3.46, "resistivity_times_mean_free_path_along_best_axis_1e-16_ohm_m2": 13.6, "resistivity_times_mean_free_path_along_worst_axis_1e-16_ohm_m2": 38.3, "spin_polarisation_of_current_percent": 18}, "ground_state": {"method": "r²SCAN", "program": "dft", "energy_above_hull_meV_per_atom": 44, "magnetic_order": "ferromagnetic", "kind_of_order_is_decided_in_this_method": false}, "notes_on_the_results": {"notes": ["The plasma frequency is 3.46 eV in the ab plane and 1.85 along c, with a root mean square of 3.02.", "The resistivity times λ is 13.6 × 10⁻¹⁶ Ω m² in the ab plane and 38.3 along c, with a harmonic mean of 17.4.", "The mean plasma frequency is 2.32 eV for the majority spin and 1.93 eV for the minority spin, which add in squares. In these sums the two spins have 0.39 and 0.52 states per eV and atom, with root-mean-square velocities of 3.33 and 2.42 × 10⁵ m/s. With one relaxation time, the current's spin polarisation is 18%, in favour of the majority spin.", "The remaining notes are on the crystal's structure and ground state.", "The magnetic order is undecided, since the lowest states are too close to rank with confidence. DFT often gives a metal weak moments that the real one lacks, so this one's may not be real."]}, "run_times": {"this_property": ["r²SCAN single point with band energies, 5 runs (4 atoms, 2,400 k-points, spin-polarised): from 18 s (bands at 92 k-points) to 27 s (bands at 320 k-points) on 16 vCPUs, summing to 1.8 min.", "BoltzTraP2, band interpolation and Boltzmann transport, 3 runs (4 atoms, 10 bands): from 5 s (92 irreducible k-points) to 7 s (544 irreducible k-points) on 4 vCPUs (AMD EPYC), summing to 18 s.", "Together these used 30 vCPU-minutes."]}}